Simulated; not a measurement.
{"formula": "SrNi2(PO4)2·2H2O", "space_group": "C2/m", "property": "altermagnetism and spin splitting", "method": {"name": "r²SCAN+U (U = 2.4 eV on Ni)", "program": "dft", "known_error": "Its classing of a given order agreed with a second analysis for all 137 antiferromagnets in our tests, so it is as sure as the calculated order and structure."}, "notes": ["The remaining notes are on the crystal's structure and ground state.", "In our tests on oxides of divalent Mn or Ni, the gap in r²SCAN with a U was mostly too narrow, by up to 1.8 eV.", "r²SCAN+U can choose the wrong magnetic order, or give one to a crystal that really has none."], "values": {"is_altermagnet": false, "largest_spin_moment_within_a_sphere_μB": 1.72, "best_other_order_less_best_altermagnet_meV_per_magnetic_atom": -4.8}, "structure": {"cell": {"a": 8.923, "b": 6.009, "c": 7.401, "beta": 114.22}, "sites": [["Sr", "2a", 0, 0, 0], ["Ni", "4f", 0.25, 0.25, 0.5], ["H", "4i", 0.0753, 0, 0.6351], ["H", "4i", 0.2544, 0, 0.7907], ["P", "4i", 0.4127, 0, 0.2227], ["O", "4i", 0.1852, 0, 0.6393], ["O", "4i", 0.2969, 0, 0.0036], ["O", "4i", 0.2978, 0, 0.3367], ["O", "8j", 0.0203, 0.2879, 0.2747]], "relaxed_in": "r²SCAN+U (U = 2.4 eV on Ni)", "starting_structure": "a measured one from the Crystallography Open Database"}, "ground_state": {"method": "r²SCAN+U", "program": "dft", "energy_above_hull_meV_per_atom": 0, "magnetic_order": "antiferromagnetic"}, "notes_on_the_results": {"notes": ["In the calculated order, spins are parallel out to 3.00 Å, and opposed in all of the Ni–Ni pairs at 4.46 Å and in all at 5.38 Å. The real crystal's pattern can be another.", "It isn't an altermagnet, since a translation takes one spin's atoms to the other's, which makes the two spins' bands the same at every k-point. Of the orders that were searched, the best altermagnet lies 4.8 meV per Ni higher. That compares the best order of each sort on the structure and k-points of the search's rougher runs, and so leaves out what each gains by relaxing."]}}